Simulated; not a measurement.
{"formula": "Ca3Mn2O7", "space_group": "I4/mmm", "property": "altermagnetism and spin splitting", "method": {"name": "r²SCAN+U (U = 1.7 eV on Mn)", "program": "dft", "known_error": "Its classing of a given order agreed with a second analysis for all 137 antiferromagnets in our tests, so it is as sure as the calculated order and structure."}, "notes": ["The remaining notes are on the crystal's structure and ground state.", "A real form can lie above another if it is made at high pressure or temperature. DFT can also misrank two forms, as r²SCAN puts rutile above anatase, and hcp Co above bcc.", "In our tests on oxides, the gap in r²SCAN with a U missed measured ones by 0.5 eV on average, and was about as often too wide as too narrow.", "r²SCAN+U can choose the wrong magnetic order, or give one to a crystal that really has none."], "caution": "The crystal's structure or ground state is in some doubt; see the notes after the results.", "structure": {"cell": {"a": 3.713, "c": 19.227}, "sites": [["Ca", "2a", 0, 0, 0], ["Ca", "4e", 0, 0, 0.1844], ["Mn", "4e", 0, 0, 0.4007], ["O", "2b", 0, 0, 0.5], ["O", "4e", 0, 0, 0.3028], ["O", "8g", 0, 0.5, 0.098]], "relaxed_in": "r²SCAN+U (U = 1.7 eV on Mn)", "starting_structure": "a calculated one from the Materials Project"}, "values": {"is_altermagnet": false, "largest_spin_moment_within_a_sphere_μB": 2.47}, "ground_state": {"method": "r²SCAN+U", "program": "dft", "energy_above_hull_meV_per_atom": 24, "magnetic_order": "antiferromagnetic"}, "notes_on_the_results": {"notes": ["In the calculated order, spins are opposed in all of the Mn–Mn pairs at 3.71 Å and in all at 3.82 Å. The real crystal's pattern can be another.", "It isn't an altermagnet, since a translation takes one spin's atoms to the other's, which makes the two spins' bands the same at every k-point. None of the orders that were searched is one.", "The remaining notes are on the crystal's structure and ground state.", "Another structure of this formula, a measured one (COD 2012432) in space group Cmc2_1, lies 18 meV per atom below the crystal."]}}